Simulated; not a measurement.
{"formula": "NaSn(HPO4)F", "space_group": "Pnma", "property": "large polarons", "method": {"name": "r²SCAN+rVV10, by Fröhlich's model and Feynman's solution of it, from the band masses, the Born charges and the vibrations at Γ, with the response to a field in r²SCAN", "program": "dft", "known_error": "In our tests on six simple semiconductors and halides, the electrons' coupling lay within 20% of the value that follows from measurements in five (listed by Devreese, arXiv:cond-mat/0004497) and was half of it in CuCl (whose measured phonon we took from memory), and holes, edges of d or f bands and compounds of Pb, Bi or Po weren't tested."}, "notes": ["Spin–orbit coupling is left out. Where an edge is made of the levels of Sn, other than s levels, it can change that carrier's mass severalfold, and the other values change with the mass.", "Masses are in electron masses, at the polar phonons' energy from each band edge, and α is the Fröhlich coupling. The model leaves out short-range forces, which can trap a carrier whatever its α.", "Here k is in the reciprocal vectors of the cell that is given.", "The remaining notes are on the crystal's structure and ground state.", "The gap in r²SCAN+rVV10 is typically 20 to 30% too narrow, by our tests."], "caution": "Some of these results are doubtful; see the notes after them.", "values": {"electron_frohlich_coupling": 6.03, "electron_polaron_binding_meV": null, "electron_polaron_mass_m_e": null, "hole_frohlich_coupling": 6.88, "hole_polaron_binding_meV": null, "hole_polaron_mass_m_e": null, "mean_longitudinal_polar_phonon_meV": 39}, "structure": {"cell": {"a": 4.74, "b": 5.187, "c": 18.553}, "sites": [["Na", "4c", 0.2252, 0.25, 0.008], ["Sn", "4c", 0.286, 0.25, 0.6411], ["H", "4c", 0.1822, 0.25, 0.2557], ["P", "4c", 0.263, 0.25, 0.3714], ["O", "4c", 0.3493, 0.25, 0.2872], ["O", "4c", 0.4461, 0.25, 0.1232], ["O", "8d", 0.0997, 0.5091, 0.9039], ["F", "4c", 0.1645, 0.25, 0.5358]], "relaxed_in": "r²SCAN+rVV10", "starting_structure": "a measured one from the Crystallography Open Database"}, "ground_state": {"method": "r²SCAN+rVV10", "program": "dft", "energy_above_hull_meV_per_atom": 0, "magnetic_order": "none"}, "notes_on_the_results": {"notes": ["ε∞ is 2.94 and ε₀ is too large to be sure of, and 1/ε∞ − 1/ε₀, as a mean over directions, is 0.259. The longitudinal polar modes that screen most lie between 10 and 143 meV. One mean stands for them only roughly.", "Electrons, at a point near k = (0.48, 0, 0): the conductivity mass is 1.1, and α uses ⟨√m⟩² = 1.3, over 2 bands. Summed over the polar modes, α is 6.03, and with a mean phonon of 39 meV the length √(ħ/2mω) is 8.7 Å. The polaron is bound by 262 meV, and its mass is 34. With the band's anisotropy, the coupling is taken to add to the polaron's mass as α = 8.02 would in a round band. The bands' mixing, which is left out, would make the polaron heavier. By direction and band, the masses run from about 0.54 to 21 or more, so one mass stands for them only roughly. The polaron's binding and mass count as no value, since so strongly coupled a carrier may well trap itself and hop, which a large polaron's model doesn't describe.", "Holes, at the zone-boundary point k = (0, 0.5, 0): the conductivity mass is 1.3, and α uses ⟨√m⟩² = 1.9, over 2 bands. Summed over the polar modes, α is 6.88, and with a mean phonon of 40 meV the length √(ħ/2mω) is 7.2 Å. The polaron is bound by 314 meV, and its mass is 430. With the band's anisotropy, the coupling is taken to add to the polaron's mass as α = 12.46 would in a round band. The bands' mixing, which is left out, would make the polaron heavier. By direction and band, the masses run from about 0.33 to 86 or more, so one mass stands for them only roughly. The polaron's binding and mass count as no value, since so strongly coupled a carrier may well trap itself and hop, which a large polaron's model doesn't describe."]}, "run_times": {"this_property": ["r²SCAN+rVV10 finite-difference Γ-point phonons with their ground state (36 atoms, 24 k-points): 3.5 min on 16 vCPUs (AMD EPYC).", "r²SCAN DFPT permittivity and Born charges with their ground state (36 atoms, 24 k-points, further k-points of its own for the field's response): 33 s on 16 vCPUs (AMD EPYC).", "r²SCAN+rVV10 single point with band energies, 2 runs (36 atoms, 24 k-points): 21 s (bands at 56 k-points) and 36 s (bands at 99 k-points) on 16 vCPUs (AMD EPYC).", "r²SCAN+rVV10 single point with band energies (36 atoms, 24 k-points, bands at 1 k-point): 18 s on 4 vCPUs (Intel Xeon).", "Together these used 80 vCPU-minutes."]}}